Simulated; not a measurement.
{"formula": "HfTiN2", "space_group": "P4/mmm", "property": "phonon-limited electrical resistivity", "method": {"name": "Harmonic phonons and their coupling to the electrons by linear response in r²SCAN, without spin–orbit coupling, and then the Boltzmann equation, whose result our own script scales to the converged plasma energy", "program": "dft", "known_error": "In our tests it gave 0.35 to 1.6 times the measured resistivities of 37 compounds, and typically 0.85 times."}, "notes": ["The resistivity is the ordered model's. Scattering by disorder is left out, and can far outweigh the phonons', so the disordered alloy's may be many times higher.", "The mesh of phonons stands for a supercell 12 Å wide. The electrons' smearing of 0.4 eV, with which the phonons were calculated, can hide a weak charge-density wave.", "The resistivity that is given without an axis is the inverse of the conductivity's mean over directions, the mean free path is a mean too, and the plasma energy a root mean square.", "In our tests on 20 superconductors, λ in r²SCAN was typically 1.5 times the value inferred from experiment."], "caution": "Some of these results are doubtful; see the notes after them.", "structure": {"cell": {"a": 3.116, "c": 4.395}, "sites": [["Hf", "1a", 0, 0, 0], ["Ti", "1d", 0.5, 0.5, 0.5], ["N", "1b", 0, 0, 0.5], ["N", "1c", 0.5, 0.5, 0]], "relaxed_in": "r²SCAN", "starting_structure": "an ordered model of a disordered alloy, made by putting other elements into a structure from the Materials Project or the Crystallography Open Database and relaxing it with the learned potential PET-OMat"}, "values": {"resistivity_300K_microohm_cm": 24, "resistivity_by_axis_300K_microohm_cm": {"a": 25, "c": 21}, "resistivity_rise_300K_percent_per_K": 0.39, "resistivity_77K_microohm_cm": 3.1, "resistivity_of_8nm_wire_along_best_of_three_axes_300K_microohm_cm": 25, "current_weighted_mean_free_path_300K_nm": 2.9, "drude_lifetime_300K_fs": 3.3, "electronic_thermal_conductivity_by_wiedemann_franz_300K_W_per_m_K": 31, "plasma_energy_eV": 7.9, "plasma_energy_by_axis_eV": {"a": 7.9, "c": 7.9}, "root_mean_square_fermi_speed_1e6_m_per_s": 0.79, "states_of_both_spins_at_fermi_level_per_eV_per_atom": 0.4, "electron_phonon_coupling_lambda": 1.03, "transport_electron_phonon_coupling": 1.43, "phonon_energy_below_which_half_of_the_transport_coupling_lies_meV": 20, "phonon_energy_below_which_half_of_the_resistivity_at_77K_lies_meV": 16}, "ground_state": {"method": "r²SCAN", "program": "dft", "energy_above_hull_meV_per_atom": 46, "magnetic_order": "none"}, "notes_on_the_results": {"notes": ["In μΩ cm, the resistivity is 1207 times the transport coupling, λ_tr, over the square of the plasma energy in eV, times 0.90 for how fully 300 K excites the phonons, and times 0.94 for the rest: the current favours the states that scatter least, and the bands change within kT of the Fermi level. The rise with temperature and the value at 77 K are by Ziman's formula, which at 77 K lay 10 to 80% above the full Boltzmann equation in our tests.", "The mean free path is so short that a real crystal's resistivity would begin to saturate, below the value given. The wire is a square one along c, the best of three directions at right angles, whose walls scatter every electron diffusely. Wires in other directions may differ: in our two tests on cubic metals, they gave up to 7% more in NiAl, and about twice as much in ReO₃.", "The mean free path isn't scaled to the converged plasma energy, and its convergence with the mesh for the Fermi surface wasn't checked. With an eighth of the points on the mesh for the Fermi surface, the resistivity comes out 3% lower, and changes by up to 3% along single directions, and the wire's differs by under 1%. The full mesh's density of states is within 3% of the converged one. The phonons' own mesh wasn't refined.", "The remaining notes are on the crystal's structure and ground state.", "Another structure of this formula, one from Alexandria in space group I4_1/amd, lies 6 meV per atom below the crystal."]}, "run_times": {"this_property": ["r²SCAN single point (4 atoms, 192 k-points): 4 s on 4 vCPUs (AMD EPYC).", "r²SCAN relaxation (4 atoms, 864 k-points, 4 steps): 8 s on 4 vCPUs (AMD EPYC).", "r²SCAN relaxation (4 atoms, 4,840 k-points, 4 steps): 7 s on 16 vCPUs (AMD EPYC).", "r²SCAN DFPT electron–phonon coupling with its ground state, Boltzmann resistivity and Eliashberg equations (4 atoms, 864 k-points, 32-point q-mesh, 16,384-point fine k- and q-mesh): 28 min on 16 vCPUs (AMD EPYC).", "Together these used 7.4 vCPU-hours."]}}